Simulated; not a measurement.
{"formula": "CaAg2SnBr6", "space_group": "R-3", "property": "refractive index and optical absorption", "method": {"name": "r²SCAN+rVV10 by independent particles, moved to HSE06's gap, without excitons, local fields, phonons or spin–orbit coupling", "program": "dft", "known_error": "In our tests on 54 crystals with direct gaps over 1.2 eV, it missed the refractive index measured below the gap by 3% on average, while Abbe numbers were about a quarter too high, and absorption near the edge was often only half the measured."}, "notes": ["The onsets share the error of HSE06's gap. In our tests on 80 compounds of Cu or Ag, HSE06 missed the measured gap by 0.35 eV on average, and was usually too narrow.", "Coordinates of k are in the reciprocal axes of the conventional cell.", "The remaining notes are on the crystal's structure and ground state.", "r²SCAN+rVV10 puts Cu's and Ag's filled d levels too high, so such a compound's gap is typically 1 to 2 eV too narrow, and can close."], "caution": "Some of these results are doubtful; see the notes after them.", "values": {"refractive_index_at_long_wavelengths": 2.11, "electronic_permittivity": 4.43, "refractive_index_at_589_nm": 2.2, "refractive_index_at_589_nm_by_polarisation": {"across c": 2.19, "along c": 2.23}, "birefringence_at_long_wavelengths": 0.034, "birefringence_at_589_nm": 0.04, "abbe_number": 15, "onset_of_direct_absorption_at_1_per_μm_eV": 3.83, "onset_above_band_gap_eV": 0.13, "onset_of_direct_absorption_at_10_per_μm_eV": 3.92, "direct_absorption_at_589_nm_per_μm": 0, "efficiency_of_an_ideal_solar_cell_0.5_μm_thick_by_direct_absorption_percent": 0.2}, "structure": {"cell": {"a": 7.092, "c": 20.544}, "sites": [["Ag", "6c", 0, 0, 0.3305], ["Ca", "3a", 0, 0, 0], ["Sn", "3b", 0, 0, 0.5], ["Br", "18f", 0.001, 0.331, 0.7471]], "relaxed_in": "r²SCAN+rVV10", "starting_structure": "a calculated one from the Alexandria database"}, "ground_state": {"method": "r²SCAN+rVV10", "program": "dft", "energy_above_hull_meV_per_atom": 36, "magnetic_order": "none"}, "notes_on_the_results": {"notes": ["Every transition is moved up by 0.64 eV, which makes the least direct gap 3.83 eV, as in HSE06. The band gap in HSE06 is 3.70 eV, and without phonons nothing is absorbed between the two.", "The transition across r²SCAN+rVV10's least direct gap, at a point near k = (0.53, −0.1, 0.13), is weak: its Kane energy 2|p|²/m is 0.75 eV, as a mean over polarisations (1.1 across c and 0.00 along c). The first transition at that point whose mean Kane energy is 1 eV or more lies 0.42 eV higher. But absorption is strong just above that gap, so the transition across the least direct gap doesn't describe the edge.", "Some polarisation reaches 1 per μm at 3.83 eV, and at 4.04 eV all of them do, a spread of 0.21 eV. By axis, it is first reached at 3.83 eV across c and 4.04 eV along c.", "Up to 11 eV, the mean ε₂, smoothed by 0.1 eV, has peaks of 5.5 at 4.7 eV, 5.2 at 6.3 eV and 5.0 at 7.7 eV.", "Spin–orbit coupling, which is left out, narrows the least direct gap by 0.11 eV, and may move the onsets by as much.", "The remaining notes are on the crystal's structure and ground state.", "The crystal's relaxation moved far from the starting structure.", "The crystal's relaxation began in space group R3 with 10 atoms in the primitive cell, and ended within 0.03 Å of the higher symmetry of space group R-3."]}, "run_times": {"this_property": ["HSE06 single point with band energies (10 atoms, 25 k-points, bands at 6 k-points): 36 s on 16 vCPUs (Intel Xeon).", "r²SCAN+rVV10 single point with independent-particle optics (10 atoms, 4×4×4 k-mesh, 110 bands, k·p interpolation between the k-points): 1.8 min on 4 vCPUs (Intel Xeon).", "r²SCAN+rVV10 single point with independent-particle optics (10 atoms, 4×4×4 k-mesh, 1 k-point for the optics, 28 empty bands): 96 s on 4 vCPUs (Intel Xeon).", "Together these used 23 vCPU-minutes."]}}